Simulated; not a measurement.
{"material": "amorphous SiO₂/largely crystalline HfO₂ with an oxide layer of B, at 10.9×10¹⁴ cations/cm²", "family": "thinner and thicker dipole layers between amorphous silica and largely crystalline hafnia", "design": {"dopant": "B", "codopant": null, "share": 50, "cations": 12}, "added_cations_1e14_per_cm2": {"B": 10.88}, "method": "Learned potentials made this structure. NEP89 quenched the two films, and PET-MAD relaxed them, and then, with every mass set to 25 u, melted the middle of the stack at 5000 K, held it at 3200 K for 4.5 ps, cooled it to 1400 K in 9 ps and then to 100 K, and relaxed it. r²SCAN at 500 eV (PAW, Γ point, dipole correction) then relaxed it for up to 12 steps, towards 0.12 eV/Å. Atoms tagged 0 stayed where the potentials put them, and those tagged 2 moved as one body. The undoped stacks' and crystalline oxides' values were calculated beforehand in the DFT code, with the same PAW files. A threshold shift is the vacuum step of a blank, which is the same stack with a layer of HfO₂, less this stack's. The blank's layer has as many cations as this one. What HSE06 adds to the blank is taken from a blank with eight. No cell was tested for whether bonds still join the silica to the hafnia.", "check_against_measurements": "At this dose the method failed its check. With La, Al and Y, mean shifts from the blank were 0.37 V off, where predicting no shift gives 0.29, though the three came out in the measured order. From the stack with no layer, which wasn't the check's zero, they were 0.20 V off. The measured values were interpolated or scaled from other doses, and the other elements and quantities are unchecked at this one. No measured shift was compared for B.", "limits": "There is no silicon channel, gate metal or fixed charge, and the layer was put at the interface by hand. The potentials have no explicit long-range electrostatics. PET-MAD's energies favour large dipoles more than r²SCAN's do, so it probably exaggerates differences between layers. The slab's free faces can set its gap. The melt's height is fixed by an assumed volume for each oxide, which the added thickness mostly repeats.", "note": "This is one small glass. Its step scatters from glass to glass by 0.6 to 1.2 V, depending on the layer, so only the mean of many is a prediction. A state's shares are as the DFT code divides it among the atoms, and another division would give other shares.", "zero_of_the_shifts": "The blank only adds HfO₂ to HfO₂, which should shift nothing, yet its vacuum step lies 0.41 ± 0.05 V from that of the stack with no layer, for an unknown cause. So the zero of these shifts is unsure by about that much, and those from the blank were mostly more negative than the measured ones. This layer's mean shift is negative from the blank and positive from the stack with no layer, so the calculation doesn't show which way it moves a threshold.", "threshold_shift_of_all_cells_V": {"mean": -0.184, "standard_error": 0.105, "cells": 127, "mean_from_the_stack_with_no_layer": 0.22}, "r2SCAN": {"vacuum_step_hafnia_less_silica_eV": -1.325, "slab_gap_eV": 4.077, "highest_filled_state_shares": {"O": 0.95, "Si": 0.0, "Hf": 0.04, "B": 0.02}, "lowest_empty_state_shares": {"O": 0.38, "Si": 0.0, "Hf": 0.6, "B": 0.02}, "threshold_shift_V": -0.613, "largest_force_left_eV_per_angstrom": 0.423, "dopants": {"B": {"effective_coordination_number": 3.06, "oxygen_bond_angstrom": 1.382, "share_of_its_oxygens_on_Si": 0.24, "share_of_its_oxygens_on_Hf": 0.48}}, "Si_O_Si_bridges": 43, "oxygens_on_one_Si": 10, "O_O_bonds": 0}, "structure_from_the_learned_potentials": {"cell_angstrom": [10.5, 10.5, 30.0], "elements": "O O Si O O O O Si O O O Si O O O Si O Si Si O O O O O O O Si O Si Si O O O Si O O Si O Si O Si O O O O Si O O Si O Si O O O O Si O O Si O O Si Si O O Si Si O Si Si O O O Hf O Hf O Hf Hf Hf Hf Hf O O O O O Hf O O O O O O O Hf O Hf O Hf O Hf O O Hf O Hf O Hf O O O Hf O O O O Hf O O O O O Hf O Hf Hf O O O Hf O Hf O O O O Hf O Hf O O O O O B O O B O B B O B O O O B O O O O B B O O O O B O O B B B", "tags": "011101100111100111110100110110010101000001100110000011000111101100001101111222121222221211121211222122211122121111222122121211211211111122222121111111111111111111111111111111", "positions_angstrom": [[8.967, 6.445, 8.429], [10.265, 1.225, 13.556], [1.542, 3.697, 12.115], [5.103, 6.472, 10.13], [9.405, 0.626, 8.315], [8.5, 5.761, 13.017], [9.16, 4.907, 10.523], [9.169, 3.607, 6.56], [5.308, 5.463, 5.602], [8.18, 3.248, 12.36], [5.455, 8.674, 11.151], [6.153, 7.245, 11.066], [1.325, 7.115, 13.176], [7.286, 8.563, 8.193], [1.901, 3.538, 7.842], [10.003, 0.068, 12.448], [8.719, 9.755, 13.002], [2.051, 4.35, 9.214], [8.793, 0.108, 9.738], [3.062, 9.502, 10.063], [4.008, 9.13, 7.682], [3.62, 4.698, 9.337], [6.119, 5.39, 8.034], [0.86, 5.498, 9.103], [4.729, 0.411, 11.65], [6.913, 1.108, 13.34], [3.455, 10.267, 8.677], [7.185, 0.472, 9.997], [4.068, 9.47, 11.364], [6.698, 5.622, 6.482], [3.082, 10.198, 5.52], [9.662, 0.687, 10.985], [2.336, 0.606, 7.854], [7.64, 10.356, 14.057], [7.866, 4.524, 6.135], [1.752, 2.266, 12.837], [9.377, 0.523, 6.688], [7.292, 7.122, 6.127], [1.704, 3.716, 6.24], [3.676, 7.601, 5.386], [1.979, 0.696, 6.259], [0.769, 9.578, 12.448], [3.256, 8.891, 12.598], [3.804, 6.419, 7.566], [4.608, 0.813, 9.2], [2.25, 5.933, 13.823], [5.993, 2.476, 11.294], [8.884, 2.026, 6.236], [8.414, 7.812, 9.104], [9.402, 3.874, 8.145], [4.685, 5.792, 8.757], [0.396, 0.261, 6.111], [1.693, 3.477, 10.527], [3.455, 1.936, 15.194], [2.661, 4.949, 5.677], [9.754, 5.168, 9.05], [0.123, 4.007, 5.878], [0.081, 4.237, 12.565], [6.738, 2.634, 12.788], [2.561, 4.809, 12.694], [7.613, 7.286, 10.42], [7.172, 8.71, 6.559], [9.074, 4.551, 12.094], [2.379, 3.22, 16.879], [8.358, 9.813, 6.19], [4.127, 9.036, 6.065], [3.829, 6.07, 5.984], [2.122, 2.226, 5.683], [1.806, 8.659, 13.263], [5.679, 1.064, 10.486], [5.762, 9.239, 5.893], [9.295, 9.028, 9.67], [0.514, 3.13, 18.537], [6.986, 0.523, 16.958], [3.907, 8.146, 16.004], [3.814, 9.418, 23.079], [0.312, 5.537, 24.559], [2.061, 1.581, 24.182], [6.007, 4.424, 15.873], [7.309, 4.174, 23.089], [5.25, 5.864, 20.583], [2.062, 6.834, 24.187], [9.052, 5.584, 22.607], [7.314, 7.982, 24.614], [9.049, 0.333, 22.596], [0.311, 7.979, 24.61], [3.921, 9.943, 20.893], [0.311, 4.171, 23.084], [6.195, 10.001, 18.585], [0.082, 8.903, 17.523], [8.592, 6.511, 18.642], [5.564, 8.303, 22.798], [7.215, 4.734, 20.943], [2.06, 5.583, 22.604], [7.475, 2.205, 17.702], [9.216, 5.63, 20.497], [7.309, 2.729, 24.611], [7.311, 9.42, 23.079], [9.058, 3.057, 22.795], [6.973, 3.281, 19.288], [9.06, 8.304, 22.795], [0.31, 9.419, 23.08], [7.306, 0.287, 24.553], [0.308, 4.264, 20.822], [7.431, 8.324, 18.645], [0.297, 6.797, 20.491], [9.057, 1.583, 24.181], [5.56, 3.057, 22.797], [2.091, 10.343, 20.257], [5.563, 5.586, 22.605], [10.209, 1.966, 20.357], [3.283, 10.374, 16.313], [1.214, 5.071, 17.085], [1.099, 2.34, 15.133], [3.813, 0.284, 24.552], [2.063, 3.054, 22.792], [0.312, 2.727, 24.604], [9.029, 0.431, 20.564], [5.558, 0.334, 22.593], [3.812, 7.978, 24.609], [6.272, 7.336, 19.742], [2.062, 8.304, 22.795], [5.386, 4.588, 19.057], [5.563, 6.833, 24.192], [4.962, 3.289, 16.988], [3.79, 3.34, 18.596], [5.559, 1.58, 24.182], [2.269, 1.62, 19.193], [3.69, 4.382, 20.991], [0.303, 0.286, 24.552], [5.732, 0.329, 20.41], [7.387, 1.684, 20.536], [2.092, 5.855, 20.506], [8.992, 3.893, 19.428], [7.422, 4.94, 17.23], [0.26, 9.81, 20.932], [7.308, 5.537, 24.569], [9.06, 6.834, 24.191], [3.808, 2.726, 24.611], [3.812, 4.17, 23.086], [2.058, 0.331, 22.599], [2.477, 4.906, 18.751], [3.811, 5.536, 24.561], [3.627, 7.018, 20.614], [6.326, 6.644, 12.565], [4.131, 6.922, 15.418], [3.658, 6.652, 14.166], [9.767, 5.226, 16.993], [1.228, 8.253, 18.019], [5.094, 2.021, 19.529], [8.602, 5.534, 17.57], [10.254, 3.258, 19.795], [7.173, 8.294, 16.645], [10.159, 10.105, 17.968], [7.272, 6.768, 14.762], [5.416, 0.8, 15.874], [6.705, 9.046, 14.41], [7.374, 6.411, 13.402], [8.871, 10.119, 18.54], [1.464, 6.992, 17.636], [2.019, 8.973, 18.884], [6.193, 3.583, 14.015], [2.326, 2.499, 15.721], [4.078, 0.875, 15.786], [1.652, 5.334, 15.188], [7.412, 9.573, 20.879], [0.431, 0.734, 17.999], [2.0, 9.088, 14.821], [0.879, 1.931, 13.848], [4.862, 5.99, 16.06], [8.264, 0.294, 15.483], [3.062, 9.177, 15.688], [1.03, 1.85, 18.562], [7.035, 8.041, 15.291]]}, "structure_after_r2SCAN": {"cell_angstrom": [10.5, 10.5, 30.0], "elements": "O O Si O O O O Si O O O Si O O O Si O Si Si O O O O O O O Si O Si Si O O O Si O O Si O Si O Si O O O O Si O O Si O Si O O O O Si O O Si O O Si Si O O Si Si O Si Si O O O Hf O Hf O Hf Hf Hf Hf Hf O O O O O Hf O O O O O O O Hf O Hf O Hf O Hf O O Hf O Hf O Hf O O O Hf O O O O Hf O O O O O Hf O Hf Hf O O O Hf O Hf O O O O Hf O Hf O O O O O B O O B O B B O B O O O B O O O O B B O O O O B O O B B B", "tags": "011101100111100111110100110110010101000001100110000011000111101100001101111222121222221211121211222122211122121111222122121211211211111122222121111111111111111111111111111111", "positions_angstrom": [[8.967, 6.445, 8.429], [10.361, 0.705, 13.568], [1.531, 3.401, 12.002], [5.112, 6.494, 10.109], [9.405, 0.626, 8.315], [8.605, 5.639, 13.052], [9.169, 4.889, 10.525], [9.169, 3.607, 6.56], [5.308, 5.463, 5.602], [8.178, 3.171, 12.31], [5.432, 8.574, 11.34], [6.172, 7.182, 11.094], [1.544, 6.74, 12.508], [7.286, 8.563, 8.193], [1.901, 3.538, 7.842], [9.964, -0.247, 12.317], [8.624, 9.505, 12.817], [2.044, 4.346, 9.205], [8.79, 0.079, 9.712], [3.108, 9.46, 10.052], [4.008, 9.13, 7.682], [3.604, 4.718, 9.358], [6.119, 5.39, 8.034], [0.86, 5.498, 9.103], [4.751, 0.366, 11.627], [6.948, 0.972, 13.104], [3.455, 10.267, 8.677], [7.178, 0.392, 9.962], [4.07, 9.429, 11.385], [6.698, 5.622, 6.482], [3.082, 10.198, 5.52], [9.638, 0.628, 10.987], [2.336, 0.606, 7.854], [7.557, 10.171, 13.839], [7.866, 4.524, 6.135], [1.622, 1.891, 12.577], [9.377, 0.523, 6.688], [7.292, 7.122, 6.127], [1.704, 3.716, 6.24], [3.676, 7.601, 5.386], [1.979, 0.696, 6.259], [0.591, 9.139, 12.099], [3.14, 8.954, 12.587], [3.804, 6.419, 7.566], [4.608, 0.813, 9.2], [2.302, 5.674, 13.494], [5.996, 2.444, 11.163], [8.884, 2.026, 6.236], [8.414, 7.812, 9.104], [9.402, 3.874, 8.145], [4.685, 5.792, 8.757], [0.396, 0.261, 6.111], [1.658, 3.345, 10.406], [3.449, 1.985, 14.966], [2.661, 4.949, 5.677], [9.754, 5.168, 9.05], [0.123, 4.007, 5.878], [0.12, 4.031, 12.489], [6.735, 2.521, 12.647], [2.682, 4.34, 12.647], [7.617, 7.325, 10.43], [7.172, 8.71, 6.559], [9.121, 4.443, 12.074], [2.285, 3.296, 16.553], [8.358, 9.813, 6.19], [4.127, 9.036, 6.065], [3.829, 6.07, 5.984], [2.122, 2.226, 5.683], [1.692, 8.305, 12.908], [5.688, 1.005, 10.442], [5.762, 9.239, 5.893], [9.326, 9.014, 9.628], [0.108, 3.016, 18.1], [6.653, 0.087, 16.634], [3.787, 8.025, 15.638], [3.331, 9.21, 22.673], [-0.171, 5.329, 24.153], [1.578, 1.374, 23.776], [5.61, 4.094, 15.687], [6.826, 3.966, 22.683], [4.855, 5.743, 20.23], [1.579, 6.626, 23.781], [8.569, 5.377, 22.201], [6.831, 7.774, 24.207], [8.567, 0.126, 22.19], [-0.171, 7.772, 24.203], [3.433, 9.786, 20.5], [-0.172, 3.963, 22.678], [5.696, 9.643, 18.303], [-0.254, 8.819, 16.951], [8.155, 6.304, 18.093], [5.082, 8.096, 22.392], [6.722, 4.334, 20.577], [1.578, 5.376, 22.197], [7.194, 1.663, 17.555], [8.606, 5.473, 20.065], [6.826, 2.521, 24.205], [6.828, 9.212, 22.673], [8.575, 2.85, 22.389], [6.483, 3.052, 18.783], [8.578, 8.096, 22.389], [-0.172, 9.211, 22.674], [6.823, 0.079, 24.147], [-0.182, 4.143, 20.413], [7.134, 8.174, 18.569], [-0.262, 6.64, 20.049], [8.574, 1.376, 23.775], [5.077, 2.85, 22.391], [1.607, 10.237, 19.889], [5.08, 5.378, 22.199], [9.812, 1.838, 19.933], [2.876, 10.241, 15.328], [0.891, 5.011, 16.682], [1.06, 2.215, 14.89], [3.33, 0.076, 24.146], [1.58, 2.847, 22.386], [-0.171, 2.52, 24.198], [8.583, 0.342, 20.171], [5.076, 0.127, 22.187], [3.329, 7.771, 24.203], [6.522, 6.902, 19.944], [1.579, 8.097, 22.389], [4.952, 4.597, 18.644], [5.08, 6.625, 23.786], [4.897, 2.892, 17.018], [3.369, 3.292, 18.444], [5.077, 1.372, 23.776], [1.819, 1.478, 18.77], [3.244, 4.186, 20.55], [-0.179, 0.079, 24.146], [5.267, 0.185, 20.052], [6.919, 1.502, 20.178], [1.569, 5.786, 20.132], [8.538, 3.733, 18.998], [7.154, 4.511, 16.844], [-0.201, 9.656, 20.558], [6.826, 5.33, 24.163], [8.578, 6.627, 23.785], [3.326, 2.519, 24.205], [3.329, 3.963, 22.68], [1.576, 0.124, 22.193], [1.964, 4.821, 18.444], [3.329, 5.329, 24.155], [3.226, 6.858, 20.17], [6.404, 6.387, 12.487], [4.021, 6.739, 15.176], [3.692, 6.411, 13.885], [9.447, 5.074, 16.502], [0.836, 8.178, 17.549], [4.596, 1.91, 19.347], [8.275, 5.3, 17.103], [9.822, 3.147, 19.367], [6.91, 8.273, 16.47], [9.76, 9.94, 17.533], [7.256, 6.673, 14.698], [5.164, 0.468, 15.469], [6.59, 8.888, 14.191], [7.436, 6.252, 13.373], [8.537, 9.797, 18.256], [1.124, 6.914, 17.218], [1.55, 8.902, 18.479], [6.055, 3.377, 13.854], [2.27, 2.5, 15.449], [3.865, 0.705, 15.246], [1.505, 5.303, 14.832], [6.995, 9.417, 20.471], [-0.071, 0.626, 17.608], [1.681, 8.401, 14.529], [0.863, 1.592, 13.685], [4.619, 5.786, 15.936], [8.109, 0.101, 15.291], [2.816, 8.879, 15.164], [0.572, 1.722, 18.16], [6.909, 7.934, 15.133]]}, "run_times": ["melt and quench of 2 cells with the learned potential PET-MAD, 64 runs (174 atoms): 2,327 to 4,877 s each on 4 vCPUs (AMD EPYC, Intel Xeon).", "r²SCAN relaxation, 128 runs (174 atoms): 106 to 581 s each on 16 vCPUs (AMD EPYC, Intel Xeon).", "HSE06 single point, 4 runs (174 atoms): 406 to 969 s each on 16 vCPUs (AMD EPYC, Intel Xeon)."]}